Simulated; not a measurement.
{"formula": "Tm5(BO3)2F9", "space_group": "C2/c", "property": "Bader charges", "method": {"name": "r²SCAN, with Bader's analysis of the density", "program": "our DFT code", "known_error": "In our tests on ten compounds of lanthanides with 4f in the core, our DFT code's charge on the lanthanide was 0.03 to 0.08 e higher than VASP's, and no other element's differed by more."}, "notes": ["A Bader charge is not an oxidation state: in a salt it's usually smaller, and in an alloy it also counts how the atoms share the space.", "Our own script averages the atoms' charges, and gives any maximum of the density on a bond between two like atoms of a non-metal or metalloid to those atoms.", "The remaining notes are on the crystal's structure and ground state.", "Tm is calculated as trivalent, with its 4f electrons held in the core, so their moment and levels are left out. Its PAW file is pslibrary's, regenerated with an added f projector that was set by agreement with VASP.", "Tm's empty 4f level may really lie below the conduction band, and narrow the gap.", "The gap in r²SCAN is usually too narrow, unless a real 4f level lies inside it."], "structure": {"cell": {"a": 20.098, "b": 5.952, "c": 8.125, "beta": 100.21}, "sites": [["Tm", "4e", 0, 0.1118, 0.25], ["Tm", "8f", 0.1097, 0.3891, 0.9072], ["Tm", "8f", 0.1939, 0.122, 0.3199], ["B", "8f", 0.1113, 0.0965, 0.5633], ["O", "8f", 0.0906, 0.2412, 0.4343], ["O", "8f", 0.0925, 0.1037, 0.718], ["O", "8f", 0.1596, 0.0609, 0.0397], ["F", "4e", 0, 0.4875, 0.25], ["F", "8f", 0.0316, 0.1839, 0.9882], ["F", "8f", 0.1322, 0.4281, 0.1861], ["F", "8f", 0.2107, 0.425, 0.4815], ["F", "8f", 0.2258, 0.2193, 0.7862]], "relaxed_in": "r²SCAN", "starting_structure": "a calculated one from the Materials Project"}, "values": {"mean_charges_e": {"Tm": 2.35, "B": 2.43, "O": -1.55, "F": -0.81}, "mean_basin_volumes_Å3": {"Tm": 11.4, "B": 1.3, "O": 11.9, "F": 12.0}}, "ground_state": {"method": "r²SCAN", "program": "our DFT code", "energy_above_hull_meV_per_atom": 17, "magnetic_order_without_4f_moments": "none"}, "run_times": {"this_property": ["Our DFT code, r²SCAN single point with Bader charges (44 atoms, 100 k-points): 34 s on 16 vCPUs (AMD EPYC)."]}}